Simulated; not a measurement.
{"formula": "Sc6CoAs2", "space_group": "P-62m", "property": "Bader charges", "method": {"name": "r²SCAN, with Bader's analysis of the density", "program": "our DFT code", "known_error": "In our tests on over 100 crystals, our DFT code's and VASP's mean charges of an element differed by 0.01 e in the median, and by about 0.3 e at most, in perchlorates, where our DFT code's match a calculation with all the electrons."}, "notes": ["Sites are numbered by element in the order of the structure's list, and are given only where an element's atoms differ by 0.05 e or more.", "A Bader charge is not an oxidation state: in a salt it's usually smaller, and in an alloy it also counts how the atoms share the space.", "Our own script averages the atoms' charges, and gives any maximum of the density on a bond between two like atoms of a non-metal or metalloid to those atoms.", "Electrons between the atoms, as in an electride, count as an atom's unless the density has a maximum there.", "The remaining notes are on the crystal's structure and ground state.", "r²SCAN puts the magnetic metals Cr, Fe and Co too low in energy beside many of their compounds, so one that has been made can seem unstable, most of all where that element is among its competing phases.", "r²SCAN can give a metal moments that are too large, or that the real one lacks, and can choose the wrong order."], "values": {"mean_charges_e": {"Sc": 1.28, "Co": -3.33, "As": -2.18}, "charges_of_unlike_sites_e": {"Sc1": 1.32, "Sc2": 1.24}, "mean_basin_volumes_Å3": {"Sc": 13.4, "Co": 33.4, "As": 31.7}}, "structure": {"cell": {"a": 7.345, "c": 3.794}, "sites": [["Sc", "3f", 0.405, 0, 0], ["Sc", "3g", 0.7556, 0, 0.5], ["Co", "1a", 0, 0, 0], ["As", "2d", "1/3", "2/3", 0.5]], "relaxed_in": "r²SCAN", "starting_structure": "a calculated one from the Open Quantum Materials Database"}, "ground_state": {"method": "r²SCAN", "program": "our DFT code", "energy_above_hull_meV_per_atom": 3, "magnetic_order": "ferromagnetic"}, "run_times": {"this_property": ["Our DFT code, r²SCAN single point with Bader charges (9 atoms, 637 k-points, spin-polarised): 2.2 min on 4 vCPUs (AMD EPYC)."]}}